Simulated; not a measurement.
{"formula": "RbBiS2", "space_group": "R3m", "property": "refractive index and optical absorption", "method": {"name": "r²SCAN+rVV10 by independent particles, moved to HSE06's gap, without excitons, local fields, phonons or spin–orbit coupling", "program": "dft", "known_error": "In our tests on 54 crystals with direct gaps over 1.2 eV, it missed the refractive index measured below the gap by 3% on average, while Abbe numbers were about a quarter too high, and absorption near the edge was often only half the measured."}, "notes": ["If p, d or f levels of Bi form a band edge, spin–orbit coupling mixes them, which can brighten a weak or forbidden transition, though not one that parity forbids, and can shrink the spread between polarisations.", "The onsets share the error of HSE06's gap. In our tests on 56 compounds of Tl, Pb or Bi, HSE06 without spin–orbit coupling missed the measured gap by 0.5 eV on average, and was usually too wide.", "Coordinates of k are in the reciprocal axes of the conventional cell.", "The remaining notes are on the crystal's structure and ground state.", "Without spin–orbit coupling, the gap in r²SCAN+rVV10 of a compound of Pb, Bi or Po can be far wider than the real one, as it is in PbTe and Bi₂Te₃.", "With spin–orbit coupling a gap in r²SCAN+rVV10 is usually too narrow, so it needn't be nearer the real one than the gap without."], "caution": "Some of these results are doubtful; see the notes after them.", "values": {"refractive_index_at_long_wavelengths": 2.71, "electronic_permittivity": 7.35, "refractive_index_at_589_nm": 3.01, "refractive_index_at_589_nm_by_polarisation": {"across c": 3.12, "along c": 2.79}, "birefringence_at_long_wavelengths": 0.218, "birefringence_at_589_nm": 0.328, "abbe_number": null, "onset_of_direct_absorption_at_1_per_μm_eV": 2.69, "onset_above_band_gap_eV": 0.67, "onset_of_direct_absorption_at_10_per_μm_eV": 2.96, "direct_absorption_at_589_nm_per_μm": 0, "efficiency_of_an_ideal_solar_cell_0.5_μm_thick_by_direct_absorption_percent": 8.2}, "structure": {"cell": {"a": 4.111, "c": 23.306}, "sites": [["Rb", "3a", 0, 0, 0], ["Bi", "3a", 0, 0, 0.1684], ["S", "3a", 0, 0, 0.5692], ["S", "3a", 0, 0, 0.7674]], "relaxed_in": "r²SCAN+rVV10", "starting_structure": "a calculated one from the Alexandria database"}, "ground_state": {"method": "r²SCAN+rVV10", "program": "dft", "energy_above_hull_meV_per_atom": 16, "magnetic_order": "none"}, "notes_on_the_results": {"notes": ["Every transition is moved up by 0.38 eV, which makes the least direct gap 2.37 eV, as in HSE06. The band gap in HSE06 is 2.02 eV, and without phonons nothing is absorbed between the two.", "The transition across r²SCAN+rVV10's least direct gap, at the zone-boundary point k = (0, 0, 1.5), is weak: its Kane energy 2|p|²/m is 0.39 eV, as a mean over polarisations (0.00 across c and 1.2 along c). The first transition at that point whose mean Kane energy is 1 eV or more lies 0.49 eV higher.", "Direct absorption that is under 1 per μm, but can still matter in a thick piece, begins at the least direct gap of 2.37 eV.", "Some polarisation reaches 1 per μm at 2.43 eV, and at 2.81 eV all of them do, a spread of 0.38 eV. By axis, it is first reached at 2.81 eV across c and 2.43 eV along c.", "Up to 9 eV, the mean ε₂, smoothed by 0.1 eV, has peaks of 17 at 4.3 eV, 13 at 5.4 eV, 2.5 at 6.8 eV and 2.9 at 8.1 eV.", "The mean index rises by 0.3208 from 656 to 486 nm, for an Abbe number of 6.3, which doesn't count, since the crystal absorbs at or near those wavelengths.", "Sunlight (AM1.5G) offers 14.2 mA/cm² above the band gap of 2.02 eV, of which a film 500 nm thick on a mirror, with no reflection at its front, absorbs 5.3 by direct transitions. With only the radiative loss of a perfect absorber with that gap, a film's efficiency would be 8.2%. With so indirect a gap a real film also absorbs with a phonon's help, as silicon does, and could be far more efficient.", "Spin–orbit coupling, which is left out, narrows the least direct gap by 0.53 eV, and may move the onsets by as much. The absorption at 589 nm could then be much stronger. A solar cell's efficiency could be far from this one.", "The remaining notes are on the crystal's structure and ground state.", "The crystal lies 16 meV per atom above another structure of this formula, one from the Materials Project in space group R-3m."]}, "run_times": {"this_property": ["HSE06 single point with band energies (4 atoms, 100 k-points, bands at 4 k-points): 9 s on 16 vCPUs (Intel Xeon).", "r²SCAN+rVV10 single point with independent-particle optics (4 atoms, 196 k-points, 39 bands, k·p interpolation between the k-points): 22 s on 4 vCPUs (Intel Xeon).", "r²SCAN+rVV10 single point with independent-particle optics (4 atoms, 196 k-points, 1 k-point for the optics, 9 empty bands): 23 s on 4 vCPUs (Intel Xeon).", "Together these used 5.4 vCPU-minutes."]}}